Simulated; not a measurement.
{"material": "amorphous Ti₀.₈Sc₀.₂O₁.₆₃N₀.₁₈ on Si₃Ge", "family": "amorphous insulators on silicon, germanium and other cubic channels", "design": {"channel": "Si3Ge", "host": "Ti", "guest": "Sc", "share": 0.2, "nitrogen": 0.1}, "what": "one periodic stack of amorphous Ti₀.₈Sc₀.₂O₁.₆₃N₀.₁₈ and Si₃Ge(001), with two interfaces", "formula": "Sc9Ti35Ge24N9O86Si64", "method": "A stack is periodic, with two abrupt interfaces on Si₃Ge(001), and has no native oxide, interlayer, hydrogen or fixed charge. The insulator has just enough extra anions to take the electrons of the faces' cut bonds. The channel is an unstrained, ordered cell of eight atoms, and not a random alloy. The insulator was melted and quenched between the faces by the learned potential PET-MAD, with every mass set to 25 u, under restraints that keep the channel whole, its back bonds free of anions, the anions apart and the film unpolarised. Then r²SCAN relaxed it for up to about eight steps at one k-point, with the channel's inner planes held, and lined up the two sides by the potentials at their atoms. The insulator's edges are medians over 6 cells of the glass alone, which PET-MAD quenched and r²SCAN relaxed. They are from PBE0 with 1/ε∞ of exact exchange, in one snapshot of PET-MAD's zero-point and 300 K vibrations. The channel's edges are HSE06's at r²SCAN's lattice, with the valence edge raised as spin–orbit coupling raises r²SCAN's. The code is our DFT code, but for the channel's lattice and spin–orbit shift and the glass's ε∞, which are VASP's.", "check_against_measurements": {"summary": "This method failed its check, against internal photoemission from one group on 12 channels and photoemission from seven groups on silicon. Between channels, a change in the insulator's conduction edge over the channel's valence edge was 0.68 eV off (root mean square), where 0.5 was allowed and predicting no change gives 0.70. A change of insulator was 0.69 eV off for electrons, against 0.64, and 0.87 for holes, against 0.92. Without silica, both were about twice as far off as predicting no change. Against internal photoemission, the conduction edges of insulators other than silica lay 0.5 eV too low on silicon, on average, and 0.5 eV too high on germanium. Barriers for holes were 0.7 eV too high on average, and Al₂O₃'s and HfO₂'s on silicon 0.9 to 2.3 eV too high. Nine of the alloy channels weren't compared, SiGe among them. The channel's gap, which the barrier for electrons subtracts, is unchecked, as are the density, the permittivity and the bonds.", "properties": {}}, "caveats": ["The potential feels no long-range field, and it sets where the ions near the interface end up, and so the interface's dipole. Melting eight pairs again in r²SCAN moved their mean barriers by up to 0.7 eV, and the standard errors leave that out.", "A stack has a gap if r²SCAN gives it over 0.3 eV at its one k-point. The others are averaged in, and the mean is unsound if they are the majority.", "By our own rule, a cell is partly crystallised if its cations' strongest Bragg peak is over half a perfect crystal's. Glassy ones have 0.15 to 0.4 of it, and some lie between.", "The hybrid's gaps of these glasses can miss those of real films by about 2 eV either way. Silica's is 9.9 eV against a measured 8.9 (Afanas'ev and Stesmans, 2000)."], "against_photoemission": "This very pair wasn't compared. In the check's TiO₂ on Si, the barrier for holes is 1.13 eV above one group's measured value. Nitrogen moves the valence edge, and this design may miss by another amount.", "this_stack": {"electron_barrier_ev": null, "hole_barrier_ev": null, "r2scan_gap_at_one_k_point_ev": 0.113}, "mean_of_all_stacks": {"electron_barrier_ev": null, "hole_barrier_ev": null, "percent_with_a_gap": 30.0}, "partly_crystallised": false, "strongest_bragg_peak_of_the_cations": 0.286, "mean_atom_of_the_channel_faces": {"bonds_to_insulator_anions": 2.0, "bonds_to_insulator_cations": 0.0, "bonds_along_the_face": 0.0, "share_with_under_four_bonds": 0.0}, "largest_force_left_ev_angstrom": 0.583, "quench_ps": 14.1, "structure_from_learned_potential": {"lattice_angstrom": [[10.99, 0.0, 0.0], [0.0, 10.99, 0.0], [0.0, 0.0, 31.437]], "sites_fractional": [["Si", 0.9685, 0.9952, 0.4412], ["Si", 0.2661, 0.2641, 0.43], ["Si", 0.9776, 0.4876, 0.44], ["Si", 0.2803, 0.7818, 0.4461], ["Si", 0.4788, 0.9895, 0.4316], ["Si", 0.7709, 0.2801, 0.4503], ["Si", 0.4652, 0.4745, 0.4386], ["Si", 0.7709, 0.7774, 0.4391], ["Ge", 0.1133, 0.3758, 0.3942], ["Si", 0.3737, 0.1252, 0.3879], ["Ge", 0.1232, 0.8788, 0.4014], ["Si", 0.372, 0.6318, 0.3977], ["Ge", 0.6249, 0.3726, 0.4], ["Si", 0.8673, 0.1381, 0.3978], ["Ge", 0.6234, 0.8717, 0.3935], ["Si", 0.8733, 0.6287, 0.3962], ["Si", 0.9953, 0.2475, 0.3503], ["Ge", 0.2436, 0.9959, 0.3494], ["Si", 0.0022, 0.7505, 0.3527], ["Ge", 0.2473, 0.5042, 0.3514], ["Si", 0.5056, 0.2517, 0.3499], ["Ge", 0.7498, 0.0054, 0.351], ["Si", 0.4979, 0.7463, 0.3505], ["Ge", 0.7477, 0.5013, 0.352], ["Si", 0.1236, 0.1264, 0.3059], ["Si", 0.3764, 0.3736, 0.3059], ["Si", 0.1236, 0.6264, 0.3059], ["Si", 0.3764, 0.8736, 0.3059], ["Si", 0.6236, 0.1264, 0.3059], ["Si", 0.8764, 0.3736, 0.3059], ["Si", 0.6236, 0.6264, 0.3059], ["Si", 0.8764, 0.8736, 0.3059], ["Si", 0.9986, 0.0014, 0.2632], ["Si", 0.2514, 0.2486, 0.2632], ["Si", 0.9986, 0.5014, 0.2632], ["Si", 0.2514, 0.7486, 0.2632], ["Si", 0.4986, 0.0014, 0.2632], ["Si", 0.7514, 0.2486, 0.2632], ["Si", 0.4986, 0.5014, 0.2632], ["Si", 0.7514, 0.7486, 0.2632], ["Ge", 0.1236, 0.3736, 0.2195], ["Si", 0.3764, 0.1264, 0.2195], ["Ge", 0.1236, 0.8736, 0.2195], ["Si", 0.3764, 0.6264, 0.2195], ["Ge", 0.6236, 0.3736, 0.2195], ["Si", 0.8764, 0.1264, 0.2195], ["Ge", 0.6236, 0.8736, 0.2195], ["Si", 0.8764, 0.6264, 0.2195], ["Si", 0.9986, 0.2486, 0.1748], ["Ge", 0.2514, 0.0014, 0.1748], ["Si", 0.9986, 0.7486, 0.1748], ["Ge", 0.2514, 0.5014, 0.1748], ["Si", 0.4986, 0.2486, 0.1748], ["Ge", 0.7514, 0.0014, 0.1748], ["Si", 0.4986, 0.7486, 0.1748], ["Ge", 0.7514, 0.5014, 0.1748], ["Si", 0.1236, 0.1264, 0.1311], ["Si", 0.3764, 0.3736, 0.1311], ["Si", 0.1236, 0.6264, 0.1311], ["Si", 0.3764, 0.8736, 0.1311], ["Si", 0.6236, 0.1264, 0.1311], ["Si", 0.8764, 0.3736, 0.1311], ["Si", 0.6236, 0.6264, 0.1311], ["Si", 0.8764, 0.8736, 0.1311], ["Si", 0.996, 0.0064, 0.086], ["Si", 0.2496, 0.2459, 0.0904], ["Si", 0.9985, 0.5018, 0.0875], ["Si", 0.247, 0.7523, 0.0874], ["Si", 0.5012, 0.0014, 0.0905], ["Si", 0.7489, 0.2518, 0.0855], ["Si", 0.5067, 0.4983, 0.0871], ["Si", 0.7549, 0.7425, 0.0882], ["Ge", 0.1169, 0.3611, 0.0473], ["Si", 0.3825, 0.1313, 0.0489], ["Ge", 0.1214, 0.8804, 0.0417], ["Si", 0.3805, 0.6275, 0.048], ["Ge", 0.6258, 0.373, 0.0368], ["Si", 0.8704, 0.1304, 0.0401], ["Ge", 0.6173, 0.8641, 0.0499], ["Si", 0.8838, 0.6298, 0.041], ["Si", 0.9827, 0.2682, 0.9961], ["Ge", 0.2767, 0.9972, 0.0019], ["Si", 0.9784, 0.7799, 0.9967], ["Ge", 0.2699, 0.4754, 0.0109], ["Si", 0.4697, 0.2631, 0.9982], ["Ge", 0.7494, 0.974, 0.0026], ["Si", 0.4779, 0.7669, 0.0029], ["Ge", 0.7776, 0.4938, 0.99], ["N", 0.2759, 0.0769, 0.9506], ["O", 0.6408, 0.9719, 0.7178], ["Sc", 0.6628, 0.8217, 0.5371], ["Ti", 0.9896, 0.8633, 0.8735], ["O", 0.8254, 0.1155, 0.648], ["Ti", 0.9667, 0.3254, 0.9082], ["Ti", 0.2198, 0.1429, 0.5265], ["O", 0.1411, 0.0343, 0.6714], ["O", 0.7603, 0.5512, 0.9368], ["Ti", 0.4323, 0.2306, 0.6065], ["Ti", 0.4748, 0.5666, 0.5418], ["Ti", 0.2057, 0.3405, 0.8411], ["O", 0.0431, 0.6629, 0.7791], ["Sc", 0.1357, 0.5986, 0.529], ["N", 0.5096, 0.7702, 0.7046], ["Ti", 0.3673, 0.8523, 0.5362], ["Sc", 0.1275, 0.6144, 0.9218], ["O", 0.0508, 0.5588, 0.4763], ["O", 0.6527, 0.781, 0.8767], ["O", 0.8765, 0.3936, 0.6793], ["O", 0.2494, 0.7588, 0.752], ["O", 0.0237, 0.3156, 0.63], ["O", 0.8287, 0.9772, 0.8761], ["O", 0.46, 0.3712, 0.6345], ["O", 0.144, 0.4547, 0.7145], ["O", 0.8725, 0.8836, 0.4479], ["Ti", 0.5853, 0.8556, 0.9252], ["O", 0.7475, 0.0062, 0.5413], ["O", 0.5167, 0.9471, 0.538], ["O", 0.6181, 0.4658, 0.5589], ["Ti", 0.3985, 0.5538, 0.8695], ["Ti", 0.2961, 0.0769, 0.8117], ["O", 0.3253, 0.6669, 0.903], ["O", 0.5698, 0.2041, 0.7445], ["O", 0.545, 0.0742, 0.4666], ["O", 0.7893, 0.7842, 0.5814], ["O", 0.0284, 0.7354, 0.9513], ["Ti", 0.128, 0.8875, 0.7781], ["Ti", 0.5343, 0.9504, 0.6722], ["O", 0.8082, 0.7802, 0.7803], ["O", 0.361, 0.3699, 0.4446], ["O", 0.3231, 0.7987, 0.586], ["O", 0.0219, 0.6594, 0.5763], ["O", 0.3744, 0.8693, 0.9927], ["O", 0.014, 0.487, 0.893], ["O", 0.4421, 0.9311, 0.9058], ["Ti", 0.7416, 0.121, 0.8683], ["O", 0.3533, 0.6093, 0.6823], ["O", 0.5863, 0.1214, 0.8819], ["O", 0.8498, 0.2417, 0.5718], ["N", 0.1121, 0.7285, 0.8645], ["O", 0.9548, 0.0036, 0.5775], ["Ti", 0.6374, 0.5117, 0.8103], ["O", 0.7235, 0.0752, 0.8098], ["O", 0.0259, 0.8534, 0.7272], ["O", 0.1108, 0.4301, 0.5522], ["O", 0.3862, 0.8886, 0.4553], ["Sc", 0.9756, 0.5861, 0.836], ["Ti", 0.2943, 0.1112, 0.6781], ["O", 0.5989, 0.6243, 0.765], ["N", 0.5604, 0.201, 0.5644], ["O", 0.2593, 0.9069, 0.8247], ["O", 0.5989, 0.8807, 0.7894], ["O", 0.7677, 0.5774, 0.6255], ["O", 0.5545, 0.3719, 0.8045], ["O", 0.0885, 0.2535, 0.8703], ["Ti", 0.2684, 0.7641, 0.856], ["O", 0.1783, 0.039, 0.7688], ["O", 0.2642, 0.2383, 0.6396], ["O", 0.2528, 0.7449, 0.4962], ["O", 0.0757, 0.9755, 0.9037], ["O", 0.8768, 0.3872, 0.4576], ["Ti", 0.1506, 0.3233, 0.5887], ["Ti", 0.6075, 0.0887, 0.521], ["O", 0.967, 0.6076, 0.6672], ["O", 0.1935, 0.4736, 0.6333], ["O", 0.2968, 0.1304, 0.8709], ["Ti", 0.6462, 0.7919, 0.7408], ["O", 0.1916, 0.5277, 0.9673], ["Ti", 0.6173, 0.4927, 0.6198], ["O", 0.7742, 0.7302, 0.7026], ["O", 0.9905, 0.0564, 0.4878], ["O", 0.3312, 0.2264, 0.7174], ["N", 0.0438, 0.2198, 0.9494], ["Sc", 0.3078, 0.6364, 0.6164], ["O", 0.13, 0.4623, 0.8132], ["O", 0.3764, 0.3724, 0.9868], ["O", 0.6261, 0.9182, 0.6296], ["O", 0.493, 0.5148, 0.4868], ["O", 0.3292, 0.6304, 0.8235], ["O", 0.221, 0.1934, 0.4722], ["O", 0.2701, 0.9914, 0.5331], ["Ti", 0.4424, 0.3018, 0.7642], ["O", 0.3076, 0.2488, 0.562], ["O", 0.8564, 0.5517, 0.743], ["Ti", 0.602, 0.0584, 0.7697], ["Ti", 0.1521, 0.1182, 0.9142], ["O", 0.4919, 0.5989, 0.6079], ["Ti", 0.5029, 0.5794, 0.7151], ["O", 0.3141, 0.4146, 0.8767], ["Sc", 0.3113, 0.3927, 0.6808], ["O", 0.7007, 0.3387, 0.6203], ["O", 0.6717, 0.9772, 0.9532], ["Ti", 0.8511, 0.2648, 0.6326], ["N", 0.7857, 0.5292, 0.8382], ["Sc", 0.806, 0.9589, 0.6118], ["Ti", 0.3297, 0.7825, 0.7025], ["O", 0.872, 0.8766, 0.9868], ["Ti", 0.7347, 0.6235, 0.8853], ["O", 0.7153, 0.7445, 0.4846], ["Sc", 0.1986, 0.5676, 0.765], ["O", 0.8929, 0.3766, 0.974], ["O", 0.0817, 0.1889, 0.5548], ["O", 0.4505, 0.098, 0.6461], ["O", 0.4999, 0.1866, 0.9561], ["O", 0.006, 0.9077, 0.8178], ["Ti", 0.6911, 0.3072, 0.5547], ["O", 0.8315, 0.2547, 0.887], ["O", 0.5666, 0.5612, 0.8632], ["Ti", 0.9173, 0.1051, 0.5393], ["N", 0.56, 0.7301, 0.9602], ["O", 0.2972, 0.2604, 0.8007], ["O", 0.8742, 0.7301, 0.8691], ["Ti", 0.908, 0.7135, 0.7427], ["Sc", 0.7438, 0.8735, 0.8303], ["Ti", 0.0468, 0.4583, 0.6672], ["O", 0.9391, 0.8454, 0.6408], ["O", 0.5028, 0.7237, 0.5328], ["O", 0.4446, 0.0681, 0.7937], ["Ti", 0.0763, 0.8851, 0.671], ["N", 0.7212, 0.2336, 0.4994], ["O", 0.2004, 0.7772, 0.6614], ["O", 0.3123, 0.5622, 0.5554], ["N", 0.4049, 0.4533, 0.74], ["Ti", 0.9007, 0.6946, 0.6107], ["Ti", 0.4269, 0.0925, 0.9121], ["O", 0.6265, 0.5073, 0.6851], ["O", 0.3596, 0.9487, 0.6951], ["Ti", 0.8006, 0.5425, 0.6882]]}, "structure_after_r2scan": {"lattice_angstrom": [[10.99, 0.0, 0.0], [0.0, 10.99, 0.0], [0.0, 0.0, 31.437]], "sites_fractional": [["Si", 0.9719, 0.9942, 0.439], ["Si", 0.2709, 0.2638, 0.4296], ["Si", 0.9811, 0.4873, 0.4383], ["Si", 0.2858, 0.7818, 0.4445], ["Si", 0.4825, 0.9912, 0.4312], ["Si", 0.7747, 0.281, 0.4478], ["Si", 0.4677, 0.4752, 0.4373], ["Si", 0.7745, 0.7766, 0.4375], ["Ge", 0.1165, 0.3734, 0.3941], ["Si", 0.3771, 0.126, 0.3877], ["Ge", 0.1269, 0.8787, 0.4014], ["Si", 0.375, 0.6321, 0.3972], ["Ge", 0.626, 0.373, 0.3993], ["Si", 0.8705, 0.138, 0.3972], ["Ge", 0.6252, 0.8722, 0.3934], ["Si", 0.8764, 0.6287, 0.3954], ["Si", 0.9967, 0.2479, 0.3496], ["Ge", 0.2459, 0.9973, 0.3492], ["Si", 0.0038, 0.7513, 0.352], ["Ge", 0.2489, 0.5041, 0.351], ["Si", 0.5066, 0.2525, 0.3492], ["Ge", 0.7514, 0.0062, 0.3505], ["Si", 0.4992, 0.7475, 0.3499], ["Ge", 0.7494, 0.502, 0.3513], ["Si", 0.1236, 0.1264, 0.3059], ["Si", 0.3764, 0.3736, 0.3059], ["Si", 0.1236, 0.6264, 0.3059], ["Si", 0.3764, 0.8736, 0.3059], ["Si", 0.6236, 0.1264, 0.3059], ["Si", 0.8764, 0.3736, 0.3059], ["Si", 0.6236, 0.6264, 0.3059], ["Si", 0.8764, 0.8736, 0.3059], ["Si", 0.9986, 0.0014, 0.2632], ["Si", 0.2514, 0.2486, 0.2632], ["Si", 0.9986, 0.5014, 0.2632], ["Si", 0.2514, 0.7486, 0.2632], ["Si", 0.4986, 0.0014, 0.2632], ["Si", 0.7514, 0.2486, 0.2632], ["Si", 0.4986, 0.5014, 0.2632], ["Si", 0.7514, 0.7486, 0.2632], ["Ge", 0.1236, 0.3736, 0.2195], ["Si", 0.3764, 0.1264, 0.2195], ["Ge", 0.1236, 0.8736, 0.2195], ["Si", 0.3764, 0.6264, 0.2195], ["Ge", 0.6236, 0.3736, 0.2195], ["Si", 0.8764, 0.1264, 0.2195], ["Ge", 0.6236, 0.8736, 0.2195], ["Si", 0.8764, 0.6264, 0.2195], ["Si", 0.9986, 0.2486, 0.1748], ["Ge", 0.2514, 0.0014, 0.1748], ["Si", 0.9986, 0.7486, 0.1748], ["Ge", 0.2514, 0.5014, 0.1748], ["Si", 0.4986, 0.2486, 0.1748], ["Ge", 0.7514, 0.0014, 0.1748], ["Si", 0.4986, 0.7486, 0.1748], ["Ge", 0.7514, 0.5014, 0.1748], ["Si", 0.1236, 0.1264, 0.1311], ["Si", 0.3764, 0.3736, 0.1311], ["Si", 0.1236, 0.6264, 0.1311], ["Si", 0.3764, 0.8736, 0.1311], ["Si", 0.6236, 0.1264, 0.1311], ["Si", 0.8764, 0.3736, 0.1311], ["Si", 0.6236, 0.6264, 0.1311], ["Si", 0.8764, 0.8736, 0.1311], ["Si", 0.9974, 0.0033, 0.085], ["Si", 0.2528, 0.2419, 0.0907], ["Si", 0.0012, 0.4997, 0.0874], ["Si", 0.2475, 0.7508, 0.0865], ["Si", 0.5051, 0.9958, 0.0891], ["Si", 0.7486, 0.2508, 0.0851], ["Si", 0.5051, 0.499, 0.0861], ["Si", 0.7578, 0.7393, 0.0876], ["Ge", 0.1157, 0.3533, 0.0482], ["Si", 0.3875, 0.1304, 0.048], ["Ge", 0.1234, 0.8779, 0.0389], ["Si", 0.3741, 0.6219, 0.0451], ["Ge", 0.626, 0.3736, 0.0357], ["Si", 0.8666, 0.1255, 0.039], ["Ge", 0.614, 0.8489, 0.047], ["Si", 0.8919, 0.6292, 0.0393], ["Si", 0.9846, 0.2605, 0.9964], ["Ge", 0.2865, 0.9925, 0.0024], ["Si", 0.9789, 0.7816, 0.9923], ["Ge", 0.2587, 0.4697, 0.0094], ["Si", 0.468, 0.2672, 0.9969], ["Ge", 0.7442, 0.9657, 0.0019], ["Si", 0.4731, 0.7502, 0.9967], ["Ge", 0.787, 0.4891, 0.9914], ["N", 0.2886, 0.0727, 0.9506], ["O", 0.652, 0.9681, 0.7206], ["Sc", 0.6738, 0.8218, 0.536], ["Ti", 0.016, 0.8458, 0.8807], ["O", 0.8395, 0.1145, 0.6467], ["Ti", 0.977, 0.3296, 0.9095], ["Ti", 0.2361, 0.1415, 0.5266], ["O", 0.1561, 0.0282, 0.6713], ["O", 0.7719, 0.5523, 0.9387], ["Ti", 0.4493, 0.2258, 0.6077], ["Ti", 0.4867, 0.5648, 0.5405], ["Ti", 0.2336, 0.3651, 0.8467], ["O", 0.0551, 0.6753, 0.7813], ["Sc", 0.1479, 0.5966, 0.526], ["N", 0.5245, 0.7647, 0.7064], ["Ti", 0.3769, 0.8481, 0.5352], ["Sc", 0.13, 0.6135, 0.9207], ["O", 0.0552, 0.5569, 0.4752], ["O", 0.6688, 0.7817, 0.8767], ["O", 0.8907, 0.3932, 0.6775], ["O", 0.2725, 0.7399, 0.7552], ["O", 0.0353, 0.3161, 0.6265], ["O", 0.8248, 0.9882, 0.8814], ["O", 0.4756, 0.3679, 0.6348], ["O", 0.1565, 0.451, 0.7122], ["O", 0.8736, 0.8851, 0.4459], ["Ti", 0.5754, 0.8436, 0.9205], ["O", 0.7561, 0.0048, 0.5399], ["O", 0.5255, 0.9451, 0.5375], ["O", 0.6306, 0.4648, 0.5579], ["Ti", 0.4246, 0.5933, 0.8963], ["Ti", 0.2996, 0.0814, 0.8112], ["O", 0.3012, 0.6904, 0.9209], ["O", 0.5853, 0.2011, 0.7463], ["O", 0.5461, 0.0763, 0.4669], ["O", 0.8019, 0.7849, 0.5802], ["O", 0.0289, 0.7507, 0.9441], ["Ti", 0.1366, 0.8691, 0.7927], ["Ti", 0.5479, 0.9433, 0.6745], ["O", 0.8186, 0.7776, 0.7812], ["O", 0.3625, 0.3721, 0.4446], ["O", 0.3335, 0.7953, 0.5851], ["O", 0.0343, 0.6594, 0.5729], ["O", 0.3893, 0.8707, 0.9884], ["O", 0.0148, 0.491, 0.8901], ["O", 0.4302, 0.9155, 0.8993], ["Ti", 0.7482, 0.1249, 0.8685], ["O", 0.371, 0.6022, 0.6823], ["O", 0.5916, 0.1082, 0.8828], ["O", 0.8599, 0.2375, 0.5701], ["N", 0.1368, 0.7442, 0.8615], ["O", 0.9675, 0.9959, 0.5754], ["Ti", 0.6327, 0.5125, 0.8165], ["O", 0.7376, 0.0765, 0.8105], ["O", 0.0417, 0.8479, 0.7278], ["O", 0.1281, 0.4262, 0.5494], ["O", 0.3902, 0.8894, 0.4543], ["Sc", 0.9787, 0.5872, 0.8346], ["Ti", 0.3088, 0.1068, 0.6791], ["O", 0.6082, 0.62, 0.7677], ["N", 0.5732, 0.1977, 0.5652], ["O", 0.275, 0.9161, 0.8291], ["O", 0.6159, 0.8796, 0.7929], ["O", 0.7808, 0.5793, 0.6244], ["O", 0.5644, 0.3651, 0.808], ["O", 0.118, 0.2725, 0.8749], ["Ti", 0.3001, 0.8012, 0.8737], ["O", 0.18, 0.0264, 0.7744], ["O", 0.2795, 0.2341, 0.6408], ["O", 0.2615, 0.7421, 0.4948], ["O", 0.0972, 0.9803, 0.9009], ["O", 0.8788, 0.3885, 0.4558], ["Ti", 0.169, 0.3256, 0.5877], ["Ti", 0.616, 0.0858, 0.5204], ["O", 0.9841, 0.603, 0.6611], ["O", 0.2097, 0.4673, 0.6312], ["O", 0.3143, 0.1349, 0.8729], ["Ti", 0.6574, 0.7893, 0.745], ["O", 0.1659, 0.5153, 0.9674], ["Ti", 0.6321, 0.4922, 0.619], ["O", 0.7866, 0.7288, 0.7034], ["O", 0.9956, 0.0544, 0.4858], ["O", 0.3425, 0.2198, 0.7194], ["N", 0.0508, 0.2141, 0.9501], ["Sc", 0.3229, 0.6335, 0.6162], ["O", 0.1544, 0.4775, 0.8148], ["O", 0.3709, 0.3733, 0.984], ["O", 0.6417, 0.917, 0.6318], ["O", 0.5014, 0.5143, 0.4855], ["O", 0.3966, 0.6875, 0.8495], ["O", 0.2291, 0.1912, 0.4722], ["O", 0.2802, 0.9883, 0.5322], ["Ti", 0.4571, 0.2974, 0.767], ["O", 0.3224, 0.2465, 0.5627], ["O", 0.8942, 0.5561, 0.7387], ["Ti", 0.6116, 0.0558, 0.7719], ["Ti", 0.165, 0.1247, 0.9153], ["O", 0.5055, 0.5972, 0.607], ["Ti", 0.5196, 0.5743, 0.7165], ["O", 0.3284, 0.4587, 0.8829], ["Sc", 0.327, 0.3875, 0.6814], ["O", 0.7155, 0.3394, 0.6192], ["O", 0.6499, 0.9556, 0.9542], ["Ti", 0.8638, 0.2638, 0.6311], ["N", 0.7895, 0.5325, 0.8368], ["Sc", 0.8204, 0.9567, 0.6116], ["Ti", 0.345, 0.775, 0.705], ["O", 0.8666, 0.8723, 0.983], ["Ti", 0.746, 0.6224, 0.8869], ["O", 0.7237, 0.7424, 0.4838], ["Sc", 0.1945, 0.568, 0.761], ["O", 0.8999, 0.371, 0.9727], ["O", 0.096, 0.1856, 0.5539], ["O", 0.465, 0.0943, 0.648], ["O", 0.5048, 0.1958, 0.9539], ["O", 0.0013, 0.906, 0.822], ["Ti", 0.7023, 0.3052, 0.5525], ["O", 0.8483, 0.2583, 0.8855], ["O", 0.5828, 0.5563, 0.8716], ["Ti", 0.9362, 0.1039, 0.5388], ["N", 0.5269, 0.7009, 0.9473], ["O", 0.311, 0.2717, 0.8057], ["O", 0.8888, 0.7267, 0.8691], ["Ti", 0.9203, 0.7244, 0.7416], ["Sc", 0.7713, 0.8788, 0.8324], ["Ti", 0.0592, 0.4539, 0.6646], ["O", 0.9542, 0.8423, 0.6405], ["O", 0.5131, 0.7225, 0.5314], ["O", 0.4487, 0.0692, 0.7918], ["Ti", 0.0919, 0.8796, 0.6726], ["N", 0.7238, 0.2375, 0.4976], ["O", 0.216, 0.7702, 0.6632], ["O", 0.325, 0.5604, 0.5549], ["N", 0.4249, 0.4445, 0.7392], ["Ti", 0.9161, 0.6952, 0.6082], ["Ti", 0.434, 0.0905, 0.9128], ["O", 0.6445, 0.5085, 0.6847], ["O", 0.3731, 0.9421, 0.6959], ["Ti", 0.818, 0.5453, 0.6869]]}, "definitions": "The barrier for holes is the channel's valence edge less the insulator's, and that for electrons is the insulator's conduction edge less the channel's. By our own rule, the glass's valence edge passes over one filled level for every 20 anions, which in oxides usually puts it 0.2 to 0.7 eV under the highest, and with nitrogen can put it further. Its conduction edge passes over up to as many empty levels that are spread over fewer than ten atoms.", "notes_on_the_results": {"why_null": "Most of this design's stacks have no gap, so charge can cross their interfaces and pin the line-up. The mean barriers are left null, as are those of each stack with no gap."}, "run_times": ["r²SCAN and HSE06 on the channel's crystal in our DFT code (8 atoms): 120 s on 16 vCPUs (Intel Xeon).", "melt, quench and vibrations of the glass with PET-MAD, 6 runs (112 atoms): 1,209 to 1,561 s each on 4 vCPUs (Intel Xeon).", "r²SCAN relaxation of the glass in our DFT code, 6 runs (112 atoms): 250 to 831 s each on 16 vCPUs (AMD EPYC, Intel Xeon).", "levels of the glass in our DFT code, once with HSE06 and twice with dielectric-dependent PBE0, 6 runs (112 atoms): 545 to 1,407 s each on 16 vCPUs (AMD EPYC, Intel Xeon).", "melt and quench of the insulator on the channel with PET-MAD, 10 runs (227 atoms): 478 to 1,334 s each on 16 vCPUs (AMD EPYC, Intel Xeon).", "r²SCAN relaxation of the stack in our DFT code, 10 runs (227 atoms): 184 to 626 s each on 16 vCPUs (AMD EPYC, Intel Xeon)."]}